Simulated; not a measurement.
{"formula": "Zn3In2S6", "space_group": "P3m1", "property": "relaxed structure and ground state", "method": {"name": "optB86b-vdW", "program": "VASP 6.6.1", "in_general": "The crystal is relaxed with density functional theory in VASP, a plane-wave PAW code, using optB86b-vdW, a nonlocal van der Waals functional, with spin. DFT starts from a learned potential's guess (PET-MAD or PET-OMat) where that lies near the starting structure, and from the starting structure too where the guess goes far. A few collinear magnetic orders are tried wherever a moment survives, and the relaxation keeps the starting symmetry unless such an order lowers it. All this is at 0 K, for perfectly ordered crystals, without zero-point energy, spin–orbit coupling or a Hubbard U. VASP gives the energies, forces and stresses, and our own optimiser moves the atoms and the cell, with the stress corrected for the finite cutoff."}, "values": {"volume_Å3_per_atom": 21.62, "density_g_per_cm3": 4.32, "formation_energy_eV_per_atom": -0.675, "band_gap_eV": 0.0, "magnetic_order": "none"}, "structure": {"cell": {"a": 3.875, "c": 18.292}, "sites": [["Zn", "1a", 0, 0, 0], ["Zn", "1a", 0, 0, 0.4224], ["Zn", "1b", "1/3", "2/3", 0.5901], ["In", "1b", "1/3", "2/3", 0.1846], ["In", "1c", "2/3", "1/3", 0.7961], ["S", "1a", 0, 0, 0.2419], ["S", "1a", 0, 0, 0.5559], ["S", "1a", 0, 0, 0.8764], ["S", "1b", "1/3", "2/3", 0.0459], ["S", "1b", "1/3", "2/3", 0.3842], ["S", "1b", "1/3", "2/3", 0.7233]], "relaxed_in": "optB86b-vdW", "starting_structure": "a calculated one from the Materials Project", "before_relaxation": {"space_group": "P3m1", "cell": {"a": 3.906, "c": 18.784}, "sites": [["Zn", "1a", 0, 0, 0], ["Zn", "1a", 0, 0, 0.4266], ["Zn", "1b", "1/3", "2/3", 0.5981], ["In", "1b", "1/3", "2/3", 0.1764], ["In", "1c", "2/3", "1/3", 0.8028], ["S", "1a", 0, 0, 0.2313], ["S", "1a", 0, 0, 0.5636], ["S", "1a", 0, 0, 0.8804], ["S", "1b", "1/3", "2/3", 0.0429], ["S", "1b", "1/3", "2/3", 0.3894], ["S", "1b", "1/3", "2/3", 0.7323]]}}, "notes_on_the_results": {"notes": ["Relaxed Zn₃In₂S₆: space group P3m1, 11 atoms in the primitive cell, 21.62 Å³ per atom, 4.32 g/cm³", "Neighbours: Zn1, Zn2 and Zn3 have 4 S at 2.26 to 2.44 Å [ZnS₄ tetrahedron, angles 106 to 113°]. In1 has 4 S (3 at 2.47 and 1 at 2.54 Å) [InS₄ tetrahedron, angles 103 to 115°]. In2 has 6 S (3 at 2.60 and 3 at 2.68 Å) [InS₆ octahedron, angles 85 to 96°]. S1 has 3 In at 2.47 Å. S2 has 4 Zn (3 at 2.32 and 1 at 2.44 Å). S3 and S6 have 1 Zn at 2.26 to 2.44 Å and 3 In at 2.60 to 2.68 Å. S4 has 3 Zn at 2.39 Å and 1 In at 2.54 Å. S5 has 3 Zn at 2.34 Å. The shortest Zn–Zn distance is 3.80 Å and In–In 3.87 Å.", "The strongest bonds, judged by their lengths, form layers, and the shortest contact between those is Zn–S at 3.30 Å.", "DFT ends in this structure both from the starting structure and from a learned potential's guess.", "Formation energy: −0.675 eV per atom, from hcp Zn (space group P6_3/mmc), tetragonal In (space group I4/mmm) and orthorhombic S₈ (space group Fddd).", "Magnetism: no moments. No lower state came from starting with parallel spins.", "Band gap (optB86b-vdW): none, or under 0.05 eV, as the valence and conduction bands touch or nearly do. They are at most 0.04 eV apart, and the search goes no further. The density of states at the Fermi level, averaged over about 0.1 eV, is under 0.02 per eV per atom."]}, "run_times": {"this_calculation": ["VASP, optB86b-vdW single point, 4 runs (11 atoms, light settings): from 32 s (25 k-points, spin-polarised) to 85 s (144 k-points, spin-polarised) on 16 vCPUs, summing to 4.3 min.", "The learned potential PET-OMat, finite-difference Hessian to precondition DFT's relaxation, 3 runs (11 atoms): 7 to 8 s each on 4 vCPUs (AMD EPYC), summing to 23 s.", "VASP, optB86b-vdW relaxation, 3 runs (11 atoms): from 3.1 min (36 k-points, 5 steps) to 7.4 min (300 k-points, 3 steps) on 16 vCPUs, summing to 17 min.", "VASP, optB86b-vdW single point with band energies (11 atoms, 225 k-points, bands at 275 k-points): 8.4 min on 16 vCPUs (AMD EPYC).", "Together these used 7.9 vCPU-hours."]}}